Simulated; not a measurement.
{"material": "amorphous WO₃", "defect": "interstitial Cu", "method": "These results are calculated by density functional theory, in the hybrid HSE06 unless a key names another functional. The film is modelled by 6 periodic cells, with no surface, which were chosen from 7 for a low energy and a wide gap. First the learned potential PET-MAD-S 1.6 quenched them from the melt at about 70 K/ps, with springs to keep hot anions from pairing. r²SCAN then aged each by keeping whichever of over 100 local disturbances lowered it, and r²SCAN+rVV10 relaxed it to zero stress. Plain r²SCAN then relaxed its atoms once more. Each site is a random hollow of a cell. The film only relaxes about the defect, and isn't melted or annealed with it, so an impurity that was there during growth may be bonded otherwise. The search can move the defect by a bond or more, and to another place at each charge. Our plane-wave PAW DFT code relaxed each charge at fixed volume and spin, first in r²SCAN (500 eV) from distorted starts and from the neighbouring charges' structures, and then in HSE06 (450 eV) from the best of those, and at some sites also from the bond that two holes make in the cell with nothing added, at Γ. Spin–orbit coupling and zero-point motion are left out. Charged cells have Kumagai and Oba's correction, and vertical levels that of Gake et al., both in our own code, with the film's dielectric constants from perturbation theory in r²SCAN, at Γ in one to three of its cells. A carrier that is trapped away from the defect gets a point charge of its own, even in a neutral cell. Where such a neutral has one pair and no spin, the defect's point charge is shifted by the dipole of the ions' moves. With a distant carrier the correction is rough, and can be off by more than the error stated below.", "known_error": "In our tests, mostly on vacancies, H and main-group guests in oxides and nitrides, a site's thermodynamic level in HSE06 moved by 0.05 eV in VASP at the same structures (root mean square), by 0.2 in a cell four times as large, and by 0.2 with 60% more starts, which moved a mean of six sites by 0.1. Most hardly moved, and a few by 1 eV or more. Those starts moved HSE06's vertical levels by 0.4 eV, and formation energies in both HSE06 and r²SCAN by 0.2, apart from two sites in Si₃N₄. Where we compared them, HSE06's gaps of such cells lay from about 1.5 eV under measured ones (SiO₂ and AlN) to about 1 over (Nb₂O₅), so whether a level near an edge is in a real film's gap isn't settled.", "check_against_measurements": "In HSE06, eleven vertical levels in amorphous oxides were 0.9 eV from measured absorption, photoemission and detrapping energies (root mean square), which misses our bar of 0.6, though an absorption also has the attraction that these leave out. The error in a change was 1.2 eV, against 2.1 for predicting none. HSE06's thermodynamic levels in two silicate glasses failed against redox potentials in melts: under 80% of pairs were in order, and changes were worse than predicting none. A melt compensates each charge and these cells don't, and the errors follow the defect's charge, by about 1 eV for each unit.", "definitions": "A level is the Fermi level at which two relaxed charges are equal in energy, whatever barrier lies between them. A vertical level keeps the atoms of its first charge, and has no attraction between electron and hole. Each method's edges are its own highest filled and lowest empty levels of the same cell with nothing added. They can be tail states, and they and the film's own traps can lie on the miscoordinated atoms that a fast quench leaves. U is the level at which a charge gains an electron less that at which it loses one. It is given only at sites where every carrier is on or beside the defect, and the spin on the Cu changes in both steps with no bond between anions made or broken, so its mean needn't be the difference of the mean levels. A carrier counts as spread if under about half of it lies in a sphere of 15 atoms' volume. So small a cell can't hold a shallow, hydrogen-like state. A state with no unpaired electron is spin-restricted. Each method has its own state of each charge, which is the lowest that it found before any correction, except that one with a spread carrier has to be 0.7 eV lower to count, and one with a carrier trapped elsewhere 0.5 eV. Charges that weren't tried can be lower, as the film itself can trap further carriers. A bond is any contact within 0.45 Å of the covalent radii's sum that no third atom bridges at over 80°. But two cations, or two anions, that have two N or O neighbours in common count as bonded only if they share a filled orbital near the gap. Formation energies have the Fermi level at the method's own valence edge, and exchange atoms with fcc Cu. They leave out what the glass itself gained, where undoing the defect shows a gain. If the Cu held all the change, its formal valence would be the charge. An atom's spin or share is that in its Voronoi cell. Where a state lists contacts between the film's cations, two that have an N or O neighbour in common appear only if they share a filled orbital near the gap. A real bond can be missing from that list.", "charges_tried": ["+3", "+2", "+1", "0", "−1"], "site": "5 of 6", "place_angstrom": [11.1, 8.36, 3.14], "the_host_cells_atoms_by_number_of_bonds_in_r2scan": {"O": {"1": 19, "2": 59, "3": 2, "4": 1}, "W": {"4": 2, "5": 11, "6": 14}}, "structure_before_relaxing_made_from_the_r2scan_host": {"lattice_angstrom": [[13.374, -1.443, -0.63], [-1.447, 11.248, -0.849], [-0.595, -0.816, 14.211]], "positions_angstrom": {"O1": [7.93, -0.95, 10.58], "O2": [1.66, 8.28, 4.82], "O3": [2.89, 4.2, 7.18], "O4": [11.06, 7.32, 10.98], "O5": [3.67, 4.47, -1.03], "O6": [5.8, 1.0, 13.65], "O7": [8.21, 0.71, 8.37], "O8": [-0.3, 8.32, -0.33], "O9": [2.09, 5.77, 5.51], "O10": [-0.54, 13.14, 4.36], "O11": [12.19, 4.43, -0.32], "O12": [3.42, 1.21, 6.12], "O13": [3.46, 5.69, 9.43], "O14": [5.84, 3.75, 13.63], "O15": [7.84, 7.04, 8.69], "O16": [6.9, 5.35, 4.56], "O17": [5.08, 8.54, 5.08], "O18": [1.64, 6.69, -0.65], "O19": [-0.4, 6.8, 5.9], "O20": [3.27, 6.13, 12.15], "O21": [5.88, 5.68, 10.24], "O22": [7.92, 1.1, 1.67], "O23": [0.51, 3.39, 12.7], "O24": [0.62, 9.84, 10.34], "O25": [-3.66, 6.85, 10.05], "O26": [6.2, 7.37, 2.68], "O27": [7.21, 4.53, 8.21], "O28": [2.78, 0.08, 9.19], "O29": [3.03, 1.44, 2.77], "O30": [1.18, 8.39, 12.4], "O31": [1.45, 4.8, 10.67], "O32": [3.33, 8.43, 0.15], "O33": [3.04, 2.9, 9.39], "O34": [4.44, 5.93, 4.45], "O35": [-1.07, 6.34, 11.54], "O36": [5.82, 9.74, 0.2], "O37": [1.35, 10.52, 0.43], "O38": [5.23, 7.59, 11.85], "O39": [3.17, 3.33, 4.43], "O40": [10.3, -0.29, 13.79], "O41": [6.89, 9.04, 7.17], "O42": [3.28, 7.71, 6.97], "O43": [6.28, 10.46, 12.46], "O44": [9.88, 5.69, 12.91], "O45": [1.31, 8.28, 1.88], "O46": [0.8, 8.83, 7.28], "O47": [7.24, 1.49, 10.84], "O48": [0.71, 10.76, 3.5], "O49": [3.08, -0.27, 13.44], "O50": [-1.12, 8.32, 9.1], "O51": [8.71, 9.03, 11.07], "O52": [9.65, 8.48, 6.99], "O53": [9.69, 0.83, 11.44], "O54": [10.35, 3.34, 11.51], "O55": [5.14, 7.86, 8.94], "O56": [5.92, 6.74, 6.68], "O57": [3.69, 9.47, 12.51], "O58": [5.3, 1.23, 9.15], "O59": [9.88, 8.29, 13.41], "O60": [4.44, -0.23, 11.14], "O61": [8.25, 2.56, 13.21], "O62": [5.25, 0.45, 1.33], "O63": [0.55, 3.44, 8.47], "O64": [4.39, 2.77, 0.71], "O65": [1.24, 6.07, 7.99], "O66": [1.91, 1.93, 0.27], "O67": [0.2, -0.36, 9.06], "O68": [4.63, 2.32, 11.52], "O69": [2.16, 1.4, 11.48], "O70": [-0.5, 0.79, 12.27], "O71": [8.54, 5.88, 6.47], "O72": [5.73, 7.0, 0.08], "O73": [8.07, 6.54, 11.33], "O74": [2.95, 8.22, 10.38], "O75": [3.34, 9.81, 3.1], "O76": [7.71, 7.84, 4.97], "O77": [8.01, 3.16, 5.9], "O78": [7.95, 3.98, 10.74], "O79": [5.28, 4.11, 6.17], "O80": [11.86, 4.17, 8.28], "O81": [4.6, 10.06, 7.61], "W82": [3.67, 4.66, 5.5], "W83": [8.65, 2.47, 11.57], "W84": [4.74, 2.51, 13.33], "W85": [8.14, 7.74, 6.88], "W86": [-2.12, 6.05, 13.2], "W87": [4.94, 8.34, 6.91], "W88": [11.49, 5.44, 9.33], "W89": [2.47, 1.43, 4.72], "W90": [1.18, 7.13, 6.41], "W91": [7.0, 0.33, 0.49], "W92": [0.9, 1.63, 12.73], "W93": [4.37, 6.98, 10.23], "W94": [9.6, 7.51, 11.92], "W95": [9.35, -0.67, 12.45], "W96": [2.31, 9.73, 11.35], "W97": [3.53, 1.15, 1.07], "W98": [1.75, 9.27, 3.33], "W99": [6.15, 7.06, 4.34], "W100": [7.21, 4.58, 6.31], "W101": [3.75, 1.37, 10.01], "W102": [1.88, 4.44, 8.73], "W103": [7.6, 5.56, 9.77], "W104": [1.95, 4.88, 12.42], "W105": [5.0, 8.32, -0.67], "W106": [-0.01, 9.82, 8.62], "W107": [1.42, 8.78, -0.11], "W108": [7.07, 0.12, 9.47], "Cu109": [11.1, 8.36, 3.14]}}, "gap_in_hse06_ev": 3.59, "gap_in_r2scan_ev": 2.62, "levels": [{"charges": "+3/+2", "above_valence_edge_in_hse06_ev": 1.51, "below_conduction_edge_in_hse06_ev": 2.08, "above_valence_edge_in_r2scan_ev": 0.73, "notes_on_hse06": ["Here a carrier lies mainly on the film's atoms beyond the defect's first neighbours at charge +3, in a trap that the film has anyway or that the defect made."]}, {"charges": "+2/+1", "above_valence_edge_in_hse06_ev": 2.16, "below_conduction_edge_in_hse06_ev": 1.43, "above_valence_edge_in_r2scan_ev": 1.25}, {"charges": "+1/0", "above_valence_edge_in_hse06_ev": 3.32, "below_conduction_edge_in_hse06_ev": 0.26, "above_valence_edge_in_r2scan_ev": 2.88, "notes_on_hse06": ["Here the spin changes on the atoms beside the Cu, and hardly on the Cu itself."]}, {"charges": "0/−1", "above_valence_edge_in_hse06_ev": null, "below_conduction_edge_in_hse06_ev": null, "above_valence_edge_in_r2scan_ev": 2.19, "notes_on_hse06": ["Here there is no value, as our model of point charges can't reliably place the carriers of charge −1."]}, {"charges": "+1/−1", "above_valence_edge_in_hse06_ev": null, "below_conduction_edge_in_hse06_ev": null, "above_valence_edge_in_r2scan_ev": 2.53, "notes_on_hse06": ["Here there is no value, as our model of point charges can't reliably place the carriers of charge −1."]}], "vertical_levels": [{"from_charge": "+2", "to_charge": "+1", "above_valence_edge_in_hse06_ev": 3.08, "below_conduction_edge_in_hse06_ev": 0.51}, {"from_charge": "+1", "to_charge": "+2", "above_valence_edge_in_hse06_ev": 1.08, "below_conduction_edge_in_hse06_ev": 2.51}, {"from_charge": "0", "to_charge": "+1", "above_valence_edge_in_hse06_ev": 2.2, "below_conduction_edge_in_hse06_ev": 1.39}], "states_in_hse06": [{"charge": "+3", "unpaired_electrons": 0, "carriers": "some trapped elsewhere in the film", "lowest_of_the_charges_tried_at_fermi_levels": "unknown, as one charge has no reliable energy", "formation_energy_in_r2scan_ev": -4.43, "correction_included_in_hse06_ev": 0.82, "bonds_of_the_added_Cu": "O at 1.95, O at 1.97, O at 2.01 Å", "new_bonds_between_anions": ["O1–O41 at 1.40 Å"], "trapped_pairs": [{"what": "two holes, in a new bond", "mainly_on": [{"atom": "O1", "from_the_added_atom_angstrom": 5.9, "bonds": "O at 1.40, W at 1.98 Å"}, {"atom": "O41", "from_the_added_atom_angstrom": 6.1, "bonds": "O at 1.40, W at 2.02, W at 2.17 Å"}]}], "other_minima": [{"uncorrected_energy_over_this_in_hse06_ev": 0.22, "unpaired_electrons": 0}, {"uncorrected_energy_over_this_in_hse06_ev": 0.28, "unpaired_electrons": 2}, {"uncorrected_energy_over_this_in_hse06_ev": 1.39, "unpaired_electrons": 0, "carriers": "on or beside the defect"}], "unpaired_electrons_tried_in_either_method": [0, 2], "starts": {"HSE06": 4, "r²SCAN": 27}, "largest_force_ev_per_angstrom": 0.038, "relaxed_positions_of_atoms_that_moved_over_0.15_angstrom": {"O1": [8.38, -0.9, 8.88], "O2": [1.56, 8.17, 4.82], "O3": [3.11, 4.28, 7.25], "O5": [3.87, 4.56, -1.0], "O6": [5.81, 0.98, 13.81], "O7": [7.28, 1.05, 7.02], "O10": [-0.12, 12.86, 5.0], "O11": [12.2, 4.28, -0.43], "O12": [3.99, 0.98, 5.91], "O14": [5.95, 3.72, 13.76], "O16": [6.99, 5.52, 4.59], "O19": [-0.42, 6.63, 5.91], "O22": [7.69, 1.04, 1.96], "O23": [0.83, 3.11, 12.76], "O24": [0.64, 9.87, 10.16], "O27": [7.3, 4.63, 8.12], "O28": [2.88, 0.16, 9.12], "O33": [3.2, 2.96, 9.41], "O39": [3.24, 3.26, 4.58], "O40": [10.56, -0.02, 14.17], "O41": [6.76, 9.17, 7.29], "O43": [6.41, 10.57, 12.78], "O44": [9.84, 5.53, 12.93], "O47": [8.0, 1.41, 9.76], "O49": [2.79, -0.15, 13.32], "O50": [-1.32, 8.55, 9.06], "O51": [8.68, 9.05, 11.57], "O52": [9.59, 8.62, 7.04], "O53": [9.64, 0.61, 11.58], "O55": [5.0, 8.0, 8.96], "O56": [5.99, 6.91, 6.74], "O57": [3.56, 9.58, 12.52], "O59": [10.04, 8.03, 13.66], "O61": [7.96, 2.31, 12.67], "O63": [0.77, 3.27, 8.37], "O66": [1.8, 1.86, 0.47], "O67": [0.41, -0.23, 8.63], "O68": [4.85, 2.31, 11.58], "O69": [2.37, 1.43, 11.39], "O70": [-0.17, 0.56, 12.25], "O71": [8.64, 6.04, 6.45], "O75": [3.33, 9.56, 3.09], "O76": [7.63, 8.04, 5.07], "O77": [8.23, 3.31, 5.81], "O78": [7.93, 3.91, 10.54], "O79": [5.44, 4.11, 6.11], "O80": [11.86, 4.36, 8.18], "O81": [4.49, 10.12, 7.34], "W83": [8.76, 2.4, 11.21], "W89": [2.72, 1.31, 4.86], "W90": [1.16, 6.98, 6.34], "W91": [6.93, 0.34, 0.66], "W92": [1.2, 1.35, 12.82], "W94": [9.6, 7.43, 12.14], "W95": [9.54, -0.56, 12.95], "W108": [6.97, 0.45, 8.54], "Cu109": [12.42, 11.26, 6.19]}}, {"charge": "+2", "unpaired_electrons": 1, "carriers": "on or beside the defect", "lowest_of_the_charges_tried_at_fermi_levels": "unknown, as one charge has no reliable energy", "formation_energy_in_r2scan_ev": -3.7, "correction_included_in_hse06_ev": 0.57, "bonds_of_the_added_Cu": "O at 1.86, O at 1.89, O at 1.95, O at 2.08 Å", "atoms_with_most_spin": [{"atom": "Cu109", "spin": 0.81}], "other_minima": [{"uncorrected_energy_over_this_in_hse06_ev": 0.14, "unpaired_electrons": 1}, {"uncorrected_energy_over_this_in_hse06_ev": 1.58, "unpaired_electrons": 1, "carriers": "some trapped elsewhere in the film"}, {"uncorrected_energy_over_this_in_hse06_ev": 1.75, "unpaired_electrons": 1, "carriers": "some trapped elsewhere in the film"}], "unpaired_electrons_tried_in_either_method": [1], "starts": {"HSE06": 4, "r²SCAN": 15}, "largest_force_ev_per_angstrom": 0.017, "relaxed_positions_of_atoms_that_moved_over_0.15_angstrom": {"O2": [1.68, 8.16, 4.69], "O3": [3.29, 4.39, 7.23], "O4": [10.89, 7.22, 10.83], "O5": [3.82, 4.75, -0.97], "O6": [5.77, 1.16, 13.82], "O7": [8.39, 0.66, 8.47], "O8": [-0.36, 8.36, -0.49], "O9": [2.27, 5.6, 5.37], "O10": [0.12, 12.75, 5.08], "O12": [4.23, 0.88, 5.68], "O13": [3.37, 5.95, 9.35], "O14": [5.92, 3.89, 13.86], "O16": [7.18, 5.32, 4.69], "O17": [5.28, 8.51, 5.05], "O18": [1.58, 6.72, -0.86], "O19": [-0.23, 6.57, 5.7], "O20": [3.24, 6.23, 12.02], "O21": [5.74, 5.75, 10.3], "O22": [7.68, 1.11, 1.88], "O23": [0.82, 3.25, 12.64], "O24": [0.62, 9.88, 9.81], "O25": [-3.81, 6.63, 10.1], "O26": [6.57, 7.27, 2.78], "O28": [0.58, -0.45, 8.3], "O30": [1.03, 8.59, 12.2], "O32": [3.16, 8.54, -0.04], "O33": [3.55, 3.36, 9.52], "O34": [4.69, 5.85, 4.49], "O35": [-1.2, 6.28, 11.49], "O36": [5.59, 9.81, 0.16], "O37": [1.18, 10.62, 0.26], "O38": [5.15, 7.78, 11.84], "O39": [3.39, 3.19, 4.56], "O40": [10.27, -0.4, 13.97], "O42": [3.36, 7.7, 6.83], "O43": [6.21, 10.56, 12.62], "O45": [1.22, 8.34, 1.69], "O46": [0.84, 8.53, 7.32], "O48": [0.94, 10.72, 3.43], "O49": [2.72, -0.03, 13.16], "O50": [-1.52, 8.28, 8.91], "O51": [8.61, 9.02, 11.18], "O52": [9.69, 8.53, 7.3], "O53": [9.69, 0.82, 11.68], "O57": [3.53, 9.78, 12.39], "O58": [5.53, 1.29, 9.2], "O59": [10.03, 8.25, 13.34], "O60": [4.33, -0.08, 11.0], "O62": [5.03, 0.48, 1.22], "O63": [1.15, 3.13, 8.33], "O64": [4.22, 2.82, 0.63], "O65": [1.28, 5.88, 7.83], "O66": [1.76, 1.97, 0.32], "O67": [2.88, 0.9, 8.79], "O68": [4.87, 2.52, 11.65], "O69": [2.41, 1.64, 11.27], "O70": [-0.1, 0.66, 11.99], "O71": [8.72, 5.89, 6.69], "O72": [5.58, 7.1, 0.1], "O74": [2.91, 8.4, 10.32], "O75": [3.43, 9.5, 2.91], "O76": [7.91, 7.81, 5.15], "O77": [8.41, 3.18, 6.11], "O78": [7.79, 3.96, 10.86], "O79": [5.58, 3.95, 6.11], "W82": [4.01, 4.56, 5.53], "W84": [4.8, 2.73, 13.41], "W85": [8.21, 7.76, 7.09], "W88": [11.3, 5.32, 9.33], "W89": [2.86, 1.29, 4.79], "W90": [1.34, 6.9, 6.16], "W91": [6.88, 0.46, 0.57], "W92": [1.23, 1.46, 12.64], "W93": [4.34, 7.14, 10.24], "W95": [9.3, -0.67, 12.64], "W96": [2.25, 9.9, 11.23], "W97": [3.35, 1.27, 1.06], "W98": [1.81, 9.13, 3.18], "W99": [6.43, 7.01, 4.42], "W100": [7.5, 4.55, 6.42], "W101": [3.95, 1.66, 9.96], "W102": [2.14, 4.53, 8.73], "W103": [7.47, 5.51, 9.89], "W106": [-0.25, 9.44, 8.36], "W107": [1.31, 8.93, -0.31], "Cu109": [13.09, 11.11, 6.48]}}, {"charge": "+1", "unpaired_electrons": 0, "carriers": "on or beside the defect", "lowest_of_the_charges_tried_at_fermi_levels": "unknown, as one charge has no reliable energy", "formation_energy_in_r2scan_ev": -2.45, "correction_included_in_hse06_ev": 0.23, "bonds_of_the_added_Cu": "O at 1.94, O at 1.97, O at 2.01 Å", "other_minima": [{"uncorrected_energy_over_this_in_hse06_ev": 0.14, "unpaired_electrons": 0}, {"uncorrected_energy_over_this_in_hse06_ev": 0.18, "unpaired_electrons": 0}], "unpaired_electrons_tried_in_either_method": [0, 2], "starts": {"HSE06": 3, "r²SCAN": 18}, "largest_force_ev_per_angstrom": 0.026, "relaxed_positions_of_atoms_that_moved_over_0.15_angstrom": {"O5": [3.83, 4.6, -0.97], "O10": [-0.14, 12.88, 4.94], "O12": [3.98, 1.0, 5.87], "O18": [1.58, 6.6, -0.77], "O23": [0.82, 3.12, 12.75], "O24": [0.63, 9.88, 10.18], "O35": [-1.14, 6.45, 11.46], "O47": [7.36, 1.54, 10.71], "O49": [2.79, -0.13, 13.33], "O50": [-1.31, 8.62, 9.02], "O57": [3.52, 9.56, 12.51], "O63": [0.71, 3.29, 8.36], "O66": [1.83, 1.9, 0.47], "O67": [0.4, -0.22, 8.56], "O69": [2.34, 1.42, 11.36], "O70": [-0.17, 0.55, 12.25], "O75": [3.35, 9.6, 3.06], "O77": [8.13, 3.2, 5.98], "O80": [11.86, 4.47, 8.19], "W88": [11.42, 5.65, 9.31], "W89": [2.71, 1.32, 4.82], "W92": [1.21, 1.34, 12.79], "W106": [-0.03, 9.86, 8.47], "Cu109": [12.41, 11.29, 6.14]}}, {"charge": "0", "unpaired_electrons": 1, "carriers": "on or beside the defect", "lowest_of_the_charges_tried_at_fermi_levels": "unknown, as one charge has no reliable energy", "formation_energy_in_r2scan_ev": 0.43, "bonds_of_the_added_Cu": "O at 1.84, O at 1.84 Å", "atoms_with_most_spin": [{"atom": "W102", "spin": 0.61, "from_the_added_atom_angstrom": 3.1, "bonds": "O at 1.74, O at 1.93, O at 1.98, O at 2.00, O at 2.05, O at 2.06 Å"}], "other_minima": [{"uncorrected_energy_over_this_in_hse06_ev": -0.08, "unpaired_electrons": 1, "carriers": "some trapped elsewhere in the film"}], "unpaired_electrons_tried_in_either_method": [1], "starts": {"HSE06": 3, "r²SCAN": 16}, "largest_force_ev_per_angstrom": 0.035, "relaxed_positions_of_atoms_that_moved_over_0.15_angstrom": {"O3": [3.06, 4.27, 7.21], "O10": [-0.52, 13.01, 4.49], "O12": [3.59, 1.07, 5.91], "Cu109": [12.3, 12.26, 5.48]}}, {"charge": "−1", "unpaired_electrons": 2, "carriers": "some trapped elsewhere in the film", "lowest_of_the_charges_tried_at_fermi_levels": "unknown, as one charge has no reliable energy", "formation_energy_in_r2scan_ev": 2.62, "bonds_of_the_added_Cu": "O at 1.82, O at 1.83 Å", "atoms_with_most_spin": [{"atom": "W102", "spin": 0.62, "from_the_added_atom_angstrom": 3.3, "bonds": "O at 1.73, O at 1.94, O at 1.97, O at 2.00, O at 2.01, O at 2.09 Å"}, {"atom": "W97", "spin": 0.44, "from_the_added_atom_angstrom": 6.7, "bonds": "O at 1.85, O at 1.89, O at 1.91, O at 1.94, O at 1.97, O at 2.00 Å"}, {"atom": "W91", "spin": 0.14, "from_the_added_atom_angstrom": 8.8, "bonds": "O at 1.68, O at 1.87, O at 1.90, O at 1.95, O at 2.00, O at 2.34 Å"}, {"atom": "W107", "spin": 0.13, "from_the_added_atom_angstrom": 8.3, "bonds": "O at 1.78, O at 1.82, O at 1.83, O at 1.96, O at 2.05, O at 2.07 Å"}], "other_minima": [{"uncorrected_energy_over_this_in_hse06_ev": 0.34, "unpaired_electrons": 0}, {"uncorrected_energy_over_this_in_hse06_ev": 0.68, "unpaired_electrons": 0}], "unpaired_electrons_tried_in_either_method": [0, 2], "starts": {"HSE06": 6, "r²SCAN": 24}, "largest_force_ev_per_angstrom": 0.018, "relaxed_positions_of_atoms_that_moved_over_0.15_angstrom": {"O1": [7.81, -0.89, 10.43], "O2": [1.53, 8.21, 4.79], "O3": [3.21, 4.33, 7.26], "O4": [10.71, 8.23, 12.87], "O7": [8.27, 0.71, 8.22], "O10": [-0.64, 12.98, 4.41], "O11": [12.03, 4.45, -0.26], "O12": [3.47, 1.0, 5.92], "O13": [3.68, 5.62, 9.58], "O14": [5.68, 3.67, 14.02], "O15": [8.08, 7.17, 8.35], "O16": [6.86, 5.41, 4.33], "O17": [5.01, 8.59, 4.94], "O19": [-0.36, 6.68, 6.11], "O21": [6.22, 6.0, 10.08], "O22": [7.73, 1.03, 1.99], "O24": [0.65, 9.69, 10.35], "O25": [-3.49, 6.77, 9.56], "O26": [5.9, 7.36, 2.53], "O27": [7.32, 4.69, 7.97], "O29": [2.87, 1.38, 2.79], "O35": [-1.31, 6.56, 11.54], "O39": [3.05, 3.24, 4.56], "O40": [10.39, -0.03, 14.18], "O41": [6.89, 9.1, 6.94], "O43": [6.31, 10.64, 12.75], "O44": [9.75, 5.7, 13.07], "O47": [7.3, 1.64, 10.6], "O48": [0.56, 10.68, 3.46], "O50": [-0.94, 8.14, 9.05], "O51": [8.53, 9.16, 11.5], "O52": [9.63, 8.68, 6.43], "O53": [9.54, 0.93, 11.71], "O55": [5.14, 7.94, 8.8], "O56": [5.95, 6.82, 6.49], "O59": [8.15, 7.82, 13.88], "O61": [7.98, 2.93, 12.97], "O63": [0.75, 3.49, 8.35], "O64": [4.19, 2.71, 0.7], "O65": [1.46, 6.16, 8.05], "O66": [1.75, 1.81, 0.2], "O67": [0.17, -0.56, 9.08], "O68": [4.62, 2.22, 11.65], "O70": [-0.65, 0.92, 12.19], "O71": [8.57, 6.01, 6.12], "O73": [8.69, 6.66, 10.89], "O75": [3.2, 9.76, 3.12], "O76": [7.58, 7.93, 4.66], "O77": [8.12, 3.28, 5.68], "O78": [8.1, 4.11, 10.43], "O79": [5.39, 4.11, 5.96], "O80": [12.15, 3.85, 8.34], "O81": [4.63, 10.13, 7.4], "W83": [8.59, 2.64, 11.44], "W84": [4.69, 2.42, 13.52], "W85": [8.15, 7.87, 6.5], "W86": [-2.23, 6.12, 13.29], "W87": [4.95, 8.41, 6.76], "W88": [11.63, 5.25, 9.14], "W91": [6.89, 0.3, 0.74], "W93": [4.54, 7.05, 10.17], "W94": [9.17, 7.59, 12.54], "W95": [9.4, -0.46, 12.89], "W97": [3.37, 0.99, 1.05], "W98": [1.62, 9.18, 3.31], "W99": [6.0, 7.06, 4.17], "W100": [7.27, 4.67, 6.09], "W101": [3.77, 1.37, 10.17], "W102": [2.09, 4.47, 8.84], "W103": [7.89, 5.76, 9.48], "W108": [7.09, 0.19, 9.31], "Cu109": [12.31, 12.28, 5.41]}}]}